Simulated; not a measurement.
{"formula": "Cu2GeSiAs4", "space_group": "I-4", "property": "band gap", "method": {"name": "HSE06, without phonons or spin–orbit coupling", "program": "dft", "known_error": "In our tests HSE06 closed several narrow gaps, of up to 0.3 eV, and an optical one of 0.75 eV. A zero can also be false where the real crystal has a lower symmetry."}, "values": {"band_gap_eV": 0.0}, "structure": {"cell": {"a": 5.553, "c": 10.791}, "sites": [["Cu", "2a", 0, 0, 0], ["Cu", "2c", 0, 0.5, 0.25], ["Ge", "2b", 0, 0, 0.5], ["Si", "2d", 0, 0.5, 0.75], ["As", "8g", 0.2402, 0.2431, 0.1282]], "relaxed_in": "r²SCAN", "starting_structure": "a calculated one from the Open Quantum Materials Database"}, "ground_state": {"method": "r²SCAN", "program": "dft", "energy_above_hull_meV_per_atom": 40, "band_gap_eV": 0.0, "magnetic_order": "none"}, "run_times": {"this_property": ["HSE06 single point with band energies (8 atoms, 5×5×5 k-mesh, bands at 8 k-points): 41 s on 16 vCPUs (AMD EPYC)."]}}